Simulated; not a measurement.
{"formula": "Ta3WRu2", "space_group": "P4/mmm", "property": "electric field gradients and quadrupole couplings", "method": {"name": "r²SCAN", "program": "dft", "known_error": "In our tests on 74 crystals, none a known magnet or with a U, 83 quadrupole couplings lay typically 10% from the measured ones, but small ones can be far off, and in four salts with nearly degenerate d orbitals Fe's Mössbauer splittings were mostly 1.6 to 3 times too large."}, "notes": ["The gradients are for atoms at rest. Vzz is the tensor's principal value of largest size. A coupling is the size of eQVzz/h, for the isotope's tabulated quadrupole moment Q (Stone, IAEA, INDC(NDS)-0833, 2021). A site's number counts its element's sites in the structure's order.", "Spin–orbit coupling is left out, which can move the gradients at and beside Ta and W. In our tests it moved some heavy elements' by next to nothing, and Bi's in Bi₂Se₃ by over half.", "We haven't compared a gradient at W with measurement, so the known error doesn't cover it.", "The gradients are those of the magnetic state, whose order, uneven filling of the orbitals or slight distortion can give a site a gradient or an asymmetry that the structure's symmetry forbids. Where it makes a site's atoms differ, the largest is given. An NQR line leaves out the hyperfine field of that order, which would split it."], "caution": "Some of these results are doubtful; see the notes after them.", "values": {"sites": {"Ta1": {"Vzz_1e21_V_per_m2": 2.48, "asymmetry": 0.0, "isotope": "181Ta", "quadrupole_coupling_size_MHz": 190, "highest_NQR_line_MHz": 40.8}, "Ta2": {"Vzz_1e21_V_per_m2": null}, "W": {"Vzz_1e21_V_per_m2": 19.8, "asymmetry": 0.0}, "Ru": {"Vzz_1e21_V_per_m2": -5.07, "asymmetry": 0.0, "Vzz_axis": "along c", "isotope": "101Ru", "quadrupole_coupling_size_MHz": 56.4, "highest_NQR_line_MHz": 16.9}}}, "structure": {"cell": {"a": 3.19, "c": 9.497}, "sites": [["Ta", "1a", 0, 0, 0], ["Ta", "2g", 0, 0, 0.3353], ["W", "1d", 0.5, 0.5, 0.5], ["Ru", "2h", 0.5, 0.5, 0.1606]], "relaxed_in": "r²SCAN", "starting_structure": "a calculated one from the Alexandria database"}, "ground_state": {"method": "r²SCAN", "program": "dft", "energy_above_hull_meV_per_atom": 27, "magnetic_order": "ferromagnetic", "kind_of_order_is_decided_in_this_method": false}, "notes_on_the_results": {"notes": ["In 10²¹ V/m², Vzz comes out as −0.19 (asymmetry 0.00) at Ta2. That isn't given as a value, since it changes much with the k-points.", "By Löwdin's projections, Ru's d orbitals hold 7.34 electrons, and dxy + dx²−y² − (dxz + dyz)/2 − dz² is +0.02, with z along the axis of Vzz. These counts move charge from anions to cations, so they compare only between sites with like neighbours, and to about 0.03 electron. A positive imbalance makes Vzz more positive, but uneven p orbitals, which aren't counted, often outweigh it.", "At Ta1 and W, a coarser mesh of k-points may change the gradient by up to a quarter, or by 0.04 × 10²¹ V/m² where it is small.", "The remaining notes are on the crystal's structure and ground state.", "Another structure of this formula, one built by analogy with a form of Ta₃Nb₂W, in space group Imma, lies 18 meV per atom below the crystal.", "The magnetic order is undecided, since the lowest states are too close to rank with confidence. DFT often gives a metal weak moments that the real one lacks, so this one's may not be real."]}, "run_times": {"this_property": ["r²SCAN single point with electric field gradients, 2 runs (6 atoms, spin-polarised): 17 s (1,960 k-points) and 70 s (3,888 k-points) on 16 vCPUs.", "r²SCAN single point (6 atoms, 968 k-points, spin-polarised): 38 s on 4 vCPUs (Intel Xeon).", "Together these used 26 vCPU-minutes."]}}